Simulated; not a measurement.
{"formula": "TaWFe4", "space_group": "F-43m", "property": "orbital make-up of the electronic states", "method": {"name": "r²SCAN, with Löwdin's projections of the states", "program": "our DFT code", "known_error": "In our tests on 61 crystals, our DFT code and VASP agreed within 0.05 eV on a centre and 1 point on a share nine times in ten, but another choice of orbitals often changes a share by 10 to 60% of itself, and typically moves a centre by 0.1 eV, or by 0.3 for an early metal's d and 0.7 for a metal's p."}, "notes": ["Our DFT code projects the states on free atoms' orbitals, made orthogonal by Löwdin's method, and our own script averages over energy, so counts and shares are approximate.", "A shell's centre is the mean energy of the middle 80% of its filled states, over all its element's atoms, and its marks are the means around their 10% and 90% points. Its count includes its share of the bonds, so a formally empty shell has one too.", "Energies are from the Fermi level, and states are counted down to −12 eV, or −17 for Ta 5d and W 5d. A shell may have gaps between its marks, so its centre is a mean and needn't be a level. Weight in a distant band can pull a mark far out, and the centre too.", "Densities of states are of both spins, and are converged to about 5%, except beside narrow peaks and in dips. Those at the Fermi level are averaged over about 0.1 eV, so beside a steep edge they take in its tail.", "The rest of the states lies in shells that aren't named, such as most elements' outer s, or in no orbital, as between the atoms. Most metals' empty p shells aren't projected on, so their neighbours' counts and shares take in part of that weight.", "These states are calculated without spin–orbit coupling, which would split Ta 5d and W 5d.", "The remaining notes are on the crystal's structure and ground state.", "r²SCAN puts the magnetic metals Cr, Fe and Co too low in energy beside many of their compounds, so one that has been made can seem unstable, most of all where that element is among its competing phases.", "r²SCAN can give a metal moments that are too large, or that the real one lacks, and can choose the wrong order."], "values": {"filled_shells": {"Ta 5d": {"electrons_per_atom": 4.1, "centre_eV": -2.59, "lower_mark_eV": -5.1, "upper_mark_eV": -0.6}, "W 5d": {"electrons_per_atom": 5.1, "centre_eV": -2.41, "lower_mark_eV": -4.9, "upper_mark_eV": -0.5}, "Fe 3d": {"electrons_per_atom": 6.7, "centre_eV": -2.76, "lower_mark_eV": -4.8, "upper_mark_eV": -1.0}}, "states_at_the_fermi_level_per_eV_per_atom": 0.5, "mean_states_per_eV_per_atom_in_ranges_from_the_fermi_level": {"−1.5 to 0 eV": 1.0, "−0.3 to 0 eV": 0.55, "0 to 0.3 eV": 0.75, "0 to 1.5 eV": 0.84}, "shares_at_the_fermi_level_percent": {"Fe 3d": 59, "W 5d": 17, "Ta 5d": 16, "the rest": 8}, "states_at_the_fermi_level_per_eV_per_atom_of_its_element": {"Ta 5d": 0.47, "W 5d": 0.52, "Fe 3d": 0.44}}, "structure": {"cell": {"a": 6.808}, "sites": [["Ta", "4a", 0, 0, 0], ["W", "4c", 0.25, 0.25, 0.25], ["Fe", "16e", 0.6247, 0.6247, 0.6247]], "relaxed_in": "r²SCAN", "starting_structure": "a calculated one from the Alexandria database"}, "ground_state": {"method": "r²SCAN", "program": "our DFT code", "energy_above_hull_meV_per_atom": 69, "magnetic_order": "ferromagnetic"}, "notes_on_the_results": {"notes": ["Within 1.5 eV of the Fermi level the density of states, per eV and atom and averaged over about 0.1 eV, is highest (1.90) at −1.45 eV. It stays above half of that from −2.63 to −1.02 eV, which reaches beyond those 1.5 eV. Within 1.5 eV of the Fermi level it is lowest (0.45) at −0.05 eV."]}, "run_times": {"this_property": ["Our DFT code, r²SCAN single point with density of states (6 atoms, 9×9×9 k-mesh, 17×17×17 k-mesh for the density of states, spin-polarised): 69 s on 4 vCPUs (AMD EPYC)."]}}